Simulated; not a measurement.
{"formula": "Hf2CoP2", "space_group": "P6_3/mmc", "property": "magnetic ground state among collinear orders", "method": {"name": "r²SCAN", "program": "dft", "known_error": "On metals of V to Ni other than oxides and halides in our tests, it told rightly whether a magnet has a net moment or is an antiferromagnet in 82 of 96, made strong magnets' net moments 14% too large on average, and gave moments to 13 of 22 that have no magnetic order. Its competing phases and elements may have used any of our builds. Put on one zero, their energies agreed within 0.13 meV per atom in nine of ten, but about one magnetic run in fifty ended in another state."}, "notes": ["The moments are spins alone, and a site's is that within a sphere whose radius is about 0.4 of its atom's shortest bond.", "A label such as P1 counts that element's sites, in the structure's order.", "The values with spin–orbit coupling rest on a further run, with no atom moved and the spins started along c. All the others leave it out.", "r²SCAN puts the magnetic metals Cr, Fe and Co too low in energy beside many of their compounds, so one that has been made can seem unstable, most of all where that element is among its competing phases.", "Plain r²SCAN's moments in the antiferromagnetic metals that we tested were about right where the measured ones are large, but 1 to 2 μB too high where those are about 2 μB or less. Plain r²SCAN also gives moments, small or large, to many metals that have no magnetic order."], "caution": "Some of these results are doubtful; see the notes after them.", "values": {"magnetic_order": "antiferromagnetic", "kind_of_order_is_decided_in_this_method": true, "net_moment_μB_per_formula_unit": 0.0, "site_moments_μB": {"Co": [0.69, -0.69], "P1": [0.04, -0.04]}, "with_spin_orbit": {"sizes_of_spin_moments_μB": {"Co": 0.69}}, "without_it_on_the_same_k_points": {"sizes_of_spin_moments_μB": {"Co": 0.69}}, "list_of_orders": [{"order": "the ground state's order (spins opposed in 2/3 of the Co–Co pairs at 3.80 Å, none at 6.17 Å and 2/3 at 6.58 Å)", "energy_meV_per_magnetic_atom": -9.7}, {"order": "spins opposed in 2/3 of the Co–Co pairs at 3.80 Å, none at 6.17 Å and 1/3 at 6.58 Å", "energy_meV_per_magnetic_atom": -9.3}, {"order": "parallel spins", "energy_meV_per_magnetic_atom": 0}, {"order": "spins opposed in 2/3 of the Co–Co pairs at 3.80 Å, half at 6.17 Å and 2/3 at 6.58 Å", "energy_meV_per_magnetic_atom": 17.4}]}, "structure": {"cell": {"a": 3.802, "c": 12.334}, "sites": [["Hf", "4f", "1/3", "2/3", 0.6133], ["Co", "2b", 0, 0, 0.25], ["P", "2a", 0, 0, 0], ["P", "2c", "1/3", "2/3", 0.25]], "relaxed_in": "r²SCAN", "starting_structure": "a calculated one from the Alexandria database"}, "ground_state": {"method": "r²SCAN", "program": "dft", "energy_above_hull_meV_per_atom": 61}, "notes_on_the_results": {"notes": ["By their coarse meshes of k-points, the list's energies can be several meV off.", "Spins are opposed in 2/3 of the Co–Co pairs at 3.80 Å. The spins form alternating (100) layers, 3.3 Å apart.", "This is the lowest state found from eight collinear starts. The list's distances and energies, per Co, are from rougher runs with fewer k-points, on the structure relaxed from parallel spins. With the full k-points, and relaxed only where that promised a gain, this state lies 9.4 meV per Co below parallel spins. Relaxing this order promised next to no gain, so its structure is the one to which the parallel start relaxed. The list leaves out further states, from +21 up."]}}